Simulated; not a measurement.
{"material": "amorphous Zr₀.₆Ge₀.₄O₂ on 3C-SiC", "family": "amorphous insulators on silicon, germanium and other cubic channels", "design": {"channel": "3C-SiC", "host": "Zr", "guest": "Ge", "share": 0.4, "nitrogen": 0}, "what": "one periodic stack of amorphous Zr₀.₆Ge₀.₄O₂ and 3C-SiC(001), with two interfaces", "formula": "Zr17C60Ge11O76Si70", "method": "A stack is periodic, with two abrupt interfaces on 3C-SiC(001), and has no native oxide, interlayer, hydrogen or fixed charge. Both of the channel's faces end in Si. The insulator has just enough extra anions to take the electrons of the faces' cut bonds. The insulator was melted and quenched between the faces by the learned potential PET-MAD, with every mass set to 25 u, under restraints that keep the channel whole, its back bonds free of anions, the anions apart and the film unpolarised. Then r²SCAN relaxed it for up to about eight steps at one k-point, with the channel's inner planes held, and lined up the two sides by the potentials at their atoms. The insulator's edges are medians over 6 cells of the glass alone, which PET-MAD quenched and r²SCAN relaxed. They are from PBE0 with 1/ε∞ of exact exchange, in one snapshot of PET-MAD's zero-point and 300 K vibrations. The channel's edges are HSE06's at r²SCAN's lattice, with the valence edge raised as spin–orbit coupling raises r²SCAN's. The code is our DFT code, but for the channel's lattice and spin–orbit shift and the glass's ε∞, which are VASP's.", "check_against_measurements": {"summary": "This method failed its check, against internal photoemission from one group on 12 channels and photoemission from seven groups on silicon. Between channels, a change in the insulator's conduction edge over the channel's valence edge was 0.68 eV off (root mean square), where 0.5 was allowed and predicting no change gives 0.70. A change of insulator was 0.69 eV off for electrons, against 0.64, and 0.87 for holes, against 0.92. Without silica, both were about twice as far off as predicting no change. Against internal photoemission, the conduction edges of insulators other than silica lay 0.5 eV too low on silicon, on average, and 0.5 eV too high on germanium. Barriers for holes were 0.7 eV too high on average, and Al₂O₃'s and HfO₂'s on silicon 0.9 to 2.3 eV too high. Nine of the alloy channels weren't compared, SiGe among them. The channel's gap, which the barrier for electrons subtracts, is unchecked, as are the density, the permittivity and the bonds.", "properties": {}}, "caveats": ["The potential feels no long-range field, and it sets where the ions near the interface end up, and so the interface's dipole. Melting eight pairs again in r²SCAN moved their mean barriers by up to 0.7 eV, and the standard errors leave that out.", "A stack has a gap if r²SCAN gives it over 0.3 eV at its one k-point. The others are averaged in, and the mean is unsound if they are the majority.", "By our own rule, a cell is partly crystallised if its cations' strongest Bragg peak is over half a perfect crystal's. Glassy ones have 0.15 to 0.4 of it, and some lie between.", "The hybrid's gaps of these glasses can miss those of real films by about 2 eV either way. Silica's is 9.9 eV against a measured 8.9 (Afanas'ev and Stesmans, 2000)."], "this_stack": {"electron_barrier_ev": 2.137, "hole_barrier_ev": 1.765, "r2scan_gap_at_one_k_point_ev": 2.644}, "mean_of_all_stacks": {"electron_barrier_ev": 1.628, "hole_barrier_ev": 2.273, "percent_with_a_gap": 100.0}, "partly_crystallised": false, "strongest_bragg_peak_of_the_cations": 0.3, "mean_atom_of_the_channel_faces": {"bonds_to_insulator_anions": 2.05, "bonds_to_insulator_cations": 0.0, "bonds_along_the_face": 0.0, "share_with_under_four_bonds": 0.0}, "largest_force_left_ev_angstrom": 0.033, "quench_ps": 13.8, "structure_from_learned_potential": {"lattice_angstrom": [[8.708, 4.354, 0.0], [-4.354, 8.708, 0.0], [0.0, 0.0, 31.411]], "sites_fractional": [["Si", 0.0166, 0.9827, 0.4196], ["Si", 0.3018, 0.1072, 0.416], ["Si", 0.2253, 0.4288, 0.4224], ["Si", 0.5111, 0.503, 0.4115], ["Si", 0.4232, 0.8033, 0.4159], ["Si", 0.7064, 0.9029, 0.4102], ["Si", 0.5917, 0.1969, 0.4122], ["Si", 0.8807, 0.2798, 0.4231], ["Si", 0.7892, 0.5937, 0.412], ["Si", 0.067, 0.7125, 0.4179], ["C", 0.2481, 0.262, 0.3849], ["C", 0.348, 0.9493, 0.3829], ["C", 0.4546, 0.654, 0.3796], ["C", 0.5518, 0.3499, 0.3789], ["C", 0.6502, 0.0502, 0.3785], ["C", 0.7509, 0.7483, 0.3785], ["C", 0.8514, 0.4398, 0.3837], ["C", 0.9508, 0.1433, 0.3855], ["C", 0.0465, 0.8502, 0.3777], ["C", 0.1521, 0.5628, 0.3854], ["Si", 0.0981, 0.2028, 0.3496], ["Si", 0.2, 0.8987, 0.3463], ["Si", 0.2994, 0.6048, 0.3472], ["Si", 0.3974, 0.3024, 0.3467], ["Si", 0.498, 0.9993, 0.3458], ["Si", 0.6008, 0.7006, 0.3445], ["Si", 0.703, 0.3974, 0.346], ["Si", 0.8047, 0.1003, 0.3468], ["Si", 0.9, 0.8005, 0.3444], ["Si", 0.002, 0.4984, 0.3487], ["C", 0.15, 0.05, 0.3119], ["C", 0.45, 0.15, 0.3119], ["C", 0.35, 0.45, 0.3119], ["C", 0.65, 0.55, 0.3119], ["C", 0.55, 0.85, 0.3119], ["C", 0.85, 0.95, 0.3119], ["C", 0.75, 0.25, 0.3119], ["C", 0.05, 0.35, 0.3119], ["C", 0.95, 0.65, 0.3119], ["C", 0.25, 0.75, 0.3119], ["Si", 0.0, 0.0, 0.2772], ["Si", 0.3, 0.1, 0.2772], ["Si", 0.2, 0.4, 0.2772], ["Si", 0.5, 0.5, 0.2772], ["Si", 0.4, 0.8, 0.2772], ["Si", 0.7, 0.9, 0.2772], ["Si", 0.6, 0.2, 0.2772], ["Si", 0.9, 0.3, 0.2772], ["Si", 0.8, 0.6, 0.2772], ["Si", 0.1, 0.7, 0.2772], ["C", 0.25, 0.25, 0.2426], ["C", 0.35, 0.95, 0.2426], ["C", 0.45, 0.65, 0.2426], ["C", 0.55, 0.35, 0.2426], ["C", 0.65, 0.05, 0.2426], ["C", 0.75, 0.75, 0.2426], ["C", 0.85, 0.45, 0.2426], ["C", 0.95, 0.15, 0.2426], ["C", 0.05, 0.85, 0.2426], ["C", 0.15, 0.55, 0.2426], ["Si", 0.1, 0.2, 0.2079], ["Si", 0.2, 0.9, 0.2079], ["Si", 0.3, 0.6, 0.2079], ["Si", 0.4, 0.3, 0.2079], ["Si", 0.5, 1.0, 0.2079], ["Si", 0.6, 0.7, 0.2079], ["Si", 0.7, 0.4, 0.2079], ["Si", 0.8, 0.1, 0.2079], ["Si", 0.9, 0.8, 0.2079], ["Si", 1.0, 0.5, 0.2079], ["C", 0.15, 0.05, 0.1733], ["C", 0.45, 0.15, 0.1733], ["C", 0.35, 0.45, 0.1733], ["C", 0.65, 0.55, 0.1733], ["C", 0.55, 0.85, 0.1733], ["C", 0.85, 0.95, 0.1733], ["C", 0.75, 0.25, 0.1733], ["C", 0.05, 0.35, 0.1733], ["C", 0.95, 0.65, 0.1733], ["C", 0.25, 0.75, 0.1733], ["Si", 0.0, 0.0, 0.1386], ["Si", 0.3, 0.1, 0.1386], ["Si", 0.2, 0.4, 0.1386], ["Si", 0.5, 0.5, 0.1386], ["Si", 0.4, 0.8, 0.1386], ["Si", 0.7, 0.9, 0.1386], ["Si", 0.6, 0.2, 0.1386], ["Si", 0.9, 0.3, 0.1386], ["Si", 0.8, 0.6, 0.1386], ["Si", 0.1, 0.7, 0.1386], ["C", 0.25, 0.25, 0.104], ["C", 0.35, 0.95, 0.104], ["C", 0.45, 0.65, 0.104], ["C", 0.55, 0.35, 0.104], ["C", 0.65, 0.05, 0.104], ["C", 0.75, 0.75, 0.104], ["C", 0.85, 0.45, 0.104], ["C", 0.95, 0.15, 0.104], ["C", 0.05, 0.85, 0.104], ["C", 0.15, 0.55, 0.104], ["Si", 0.0976, 0.2025, 0.0707], ["Si", 0.1961, 0.8998, 0.0673], ["Si", 0.3021, 0.6017, 0.0672], ["Si", 0.4014, 0.2992, 0.0715], ["Si", 0.4992, 0.9963, 0.0704], ["Si", 0.595, 0.6976, 0.0677], ["Si", 0.6977, 0.4014, 0.0698], ["Si", 0.8024, 0.0989, 0.0699], ["Si", 0.9032, 0.8017, 0.0679], ["Si", 0.9997, 0.5027, 0.0701], ["C", 0.1441, 0.0564, 0.0346], ["C", 0.4506, 0.1482, 0.0381], ["C", 0.3545, 0.4435, 0.0361], ["C", 0.6429, 0.5462, 0.0319], ["C", 0.5437, 0.8495, 0.0331], ["C", 0.854, 0.9538, 0.0317], ["C", 0.751, 0.2499, 0.0373], ["C", 0.0483, 0.352, 0.0366], ["C", 0.9502, 0.6494, 0.0339], ["C", 0.2457, 0.7535, 0.0279], ["Si", 0.9948, 0.0365, 0.9958], ["Si", 0.2961, 0.115, 0.0052], ["Si", 0.2037, 0.3916, 0.0042], ["Si", 0.5013, 0.4611, 0.9971], ["Si", 0.3923, 0.8262, 0.9935], ["Si", 0.6993, 0.8944, 0.0014], ["Si", 0.6063, 0.1839, 0.0057], ["Si", 0.8934, 0.3176, 0.0033], ["Si", 0.7965, 0.6038, 0.001], ["Si", 0.0958, 0.6719, 0.994], ["O", 0.159, 0.7555, 0.6832], ["O", 0.3514, 0.9917, 0.9737], ["Zr", 0.8208, 0.8653, 0.8197], ["O", 0.1772, 0.2548, 0.8147], ["O", 0.904, 0.3574, 0.8917], ["Ge", 0.597, 0.383, 0.7172], ["Ge", 0.7233, 0.5729, 0.647], ["O", 0.9641, 0.9964, 0.5194], ["O", 0.932, 0.1647, 0.8172], ["O", 0.9648, 0.9149, 0.7822], ["Zr", 0.4653, 0.0609, 0.9113], ["Zr", 0.5305, 0.5905, 0.8153], ["O", 0.2773, 0.5256, 0.6459], ["O", 0.846, 0.4582, 0.9772], ["Ge", 0.1524, 0.7132, 0.5582], ["Ge", 0.3885, 0.1381, 0.7025], ["O", 0.0749, 0.8356, 0.4549], ["O", 0.9873, 0.1876, 0.7365], ["O", 0.8059, 0.4865, 0.515], ["O", 0.3691, 0.3069, 0.5887], ["O", 0.3831, 0.4535, 0.4399], ["Zr", 0.3618, 0.6991, 0.6675], ["Ge", 0.4442, 0.2167, 0.5471], ["Zr", 0.8836, 0.8311, 0.4996], ["O", 0.4041, 0.4472, 0.8456], ["O", 0.6917, 0.2475, 0.7447], ["Ge", 0.0149, 0.7879, 0.6528], ["O", 0.0689, 0.7958, 0.599], ["O", 0.3768, 0.8457, 0.6241], ["O", 0.9603, 0.474, 0.8019], ["O", 0.5515, 0.6342, 0.8759], ["O", 0.2513, 0.252, 0.9782], ["Zr", 0.1125, 0.0723, 0.7877], ["Ge", 0.6626, 0.4628, 0.5471], ["O", 0.3785, 0.7282, 0.812], ["O", 0.6609, 0.0131, 0.8013], ["O", 0.3455, 0.1991, 0.8876], ["O", 0.4342, 0.7525, 0.7251], ["O", 0.3011, 0.0971, 0.6535], ["O", 0.6863, 0.8205, 0.5155], ["O", 0.3191, 0.1851, 0.5084], ["O", 0.1377, 0.9739, 0.851], ["O", 0.4394, 0.2097, 0.7977], ["Zr", 0.1232, 0.1298, 0.5222], ["O", 0.5089, 0.0356, 0.7262], ["O", 0.9668, 0.2896, 0.4668], ["O", 0.1583, 0.0675, 0.4436], ["O", 0.1616, 0.5332, 0.5617], ["O", 0.9203, 0.6457, 0.4411], ["Zr", 0.4885, 0.8755, 0.7682], ["O", 0.0509, 0.9769, 0.952], ["O", 0.8643, 0.9748, 0.8762], ["O", 0.6476, 0.5555, 0.4384], ["O", 0.6573, 0.7518, 0.7943], ["O", 0.3034, 0.792, 0.5422], ["O", 0.634, 0.1517, 0.8975], ["Ge", 0.2921, 0.8709, 0.8415], ["O", 0.4254, 0.7686, 0.9477], ["Zr", 0.8175, 0.1874, 0.8731], ["O", 0.4775, 0.0529, 0.5713], ["O", 0.5503, 0.4818, 0.76], ["O", 0.1478, 0.469, 0.4658], ["O", 0.8736, 0.6725, 0.6539], ["O", 0.5619, 0.3135, 0.977], ["O", 0.7374, 0.443, 0.6881], ["Zr", 0.8836, 0.31, 0.7763], ["O", 0.7245, 0.239, 0.4403], ["O", 0.0624, 0.3, 0.5504], ["O", 0.1888, 0.0508, 0.5768], ["O", 0.446, 0.9394, 0.8637], ["O", 0.1594, 0.5245, 0.9772], ["Zr", 0.4873, 0.7582, 0.5123], ["O", 0.6426, 0.0408, 0.9768], ["O", 0.928, 0.7169, 0.8599], ["O", 0.5712, 0.8587, 0.4383], ["O", 0.0334, 0.72, 0.9491], ["O", 0.0683, 0.2851, 0.6453], ["O", 0.4341, 0.5114, 0.9541], ["O", 0.3594, 0.7478, 0.4597], ["Zr", 0.0003, 0.5137, 0.8636], ["O", 0.2975, 0.9556, 0.7895], ["O", 0.712, 0.2972, 0.824], ["O", 0.1824, 0.5041, 0.8846], ["Ge", 0.3376, 0.0036, 0.6039], ["O", 0.5298, 0.5793, 0.5341], ["O", 0.9315, 0.1824, 0.9753], ["Zr", 0.0764, 0.1256, 0.6803], ["Ge", 0.6117, 0.1822, 0.7926], ["O", 0.8455, 0.9419, 0.4392], ["O", 0.7472, 0.7503, 0.9766], ["Zr", 0.3685, 0.6028, 0.9022], ["O", 0.4529, 0.1457, 0.4375], ["O", 0.0112, 0.685, 0.5225], ["O", 0.2311, 0.7681, 0.8852], ["O", 0.5627, 0.6405, 0.6539], ["O", 0.5976, 0.2987, 0.5338], ["O", 0.731, 0.4807, 0.5986], ["O", 0.9727, 0.9616, 0.6628], ["Ge", 0.333, 0.2856, 0.8385], ["Zr", 0.0077, 0.4575, 0.5121], ["O", 0.4585, 0.3015, 0.692], ["Zr", 0.0352, 0.859, 0.8996], ["Zr", 0.2, 0.3911, 0.6084], ["O", 0.2288, 0.1269, 0.7287]]}, "structure_after_r2scan": {"lattice_angstrom": [[8.708, 4.354, 0.0], [-4.354, 8.708, 0.0], [0.0, 0.0, 31.411]], "sites_fractional": [["Si", 0.0158, 0.9816, 0.42], ["Si", 0.3014, 0.1052, 0.4157], ["Si", 0.2262, 0.4249, 0.4223], ["Si", 0.5117, 0.5018, 0.4108], ["Si", 0.4252, 0.8016, 0.4168], ["Si", 0.7086, 0.9026, 0.4111], ["Si", 0.5911, 0.1969, 0.4119], ["Si", 0.8782, 0.2804, 0.4211], ["Si", 0.7894, 0.5934, 0.4117], ["Si", 0.0692, 0.7102, 0.4177], ["C", 0.2473, 0.2601, 0.3847], ["C", 0.3485, 0.9472, 0.3834], ["C", 0.4555, 0.6539, 0.3796], ["C", 0.552, 0.3493, 0.3784], ["C", 0.6508, 0.0492, 0.379], ["C", 0.7518, 0.7486, 0.3788], ["C", 0.8503, 0.4405, 0.383], ["C", 0.95, 0.1419, 0.3852], ["C", 0.047, 0.8492, 0.378], ["C", 0.1523, 0.5607, 0.3859], ["Si", 0.0975, 0.2018, 0.3495], ["Si", 0.2002, 0.8982, 0.3466], ["Si", 0.3001, 0.6044, 0.3474], ["Si", 0.3971, 0.3019, 0.3467], ["Si", 0.4986, 0.9984, 0.3463], ["Si", 0.6013, 0.7012, 0.3448], ["Si", 0.7026, 0.3975, 0.3457], ["Si", 0.804, 0.0997, 0.3468], ["Si", 0.9003, 0.8005, 0.3446], ["Si", 0.0017, 0.4985, 0.3487], ["C", 0.15, 0.05, 0.3119], ["C", 0.45, 0.15, 0.3119], ["C", 0.35, 0.45, 0.3119], ["C", 0.65, 0.55, 0.3119], ["C", 0.55, 0.85, 0.3119], ["C", 0.85, 0.95, 0.3119], ["C", 0.75, 0.25, 0.3119], ["C", 0.05, 0.35, 0.3119], ["C", 0.95, 0.65, 0.3119], ["C", 0.25, 0.75, 0.3119], ["Si", 0.0, 0.0, 0.2772], ["Si", 0.3, 0.1, 0.2772], ["Si", 0.2, 0.4, 0.2772], ["Si", 0.5, 0.5, 0.2772], ["Si", 0.4, 0.8, 0.2772], ["Si", 0.7, 0.9, 0.2772], ["Si", 0.6, 0.2, 0.2772], ["Si", 0.9, 0.3, 0.2772], ["Si", 0.8, 0.6, 0.2772], ["Si", 0.1, 0.7, 0.2772], ["C", 0.25, 0.25, 0.2426], ["C", 0.35, 0.95, 0.2426], ["C", 0.45, 0.65, 0.2426], ["C", 0.55, 0.35, 0.2426], ["C", 0.65, 0.05, 0.2426], ["C", 0.75, 0.75, 0.2426], ["C", 0.85, 0.45, 0.2426], ["C", 0.95, 0.15, 0.2426], ["C", 0.05, 0.85, 0.2426], ["C", 0.15, 0.55, 0.2426], ["Si", 0.1, 0.2, 0.2079], ["Si", 0.2, 0.9, 0.2079], ["Si", 0.3, 0.6, 0.2079], ["Si", 0.4, 0.3, 0.2079], ["Si", 0.5, 1.0, 0.2079], ["Si", 0.6, 0.7, 0.2079], ["Si", 0.7, 0.4, 0.2079], ["Si", 0.8, 0.1, 0.2079], ["Si", 0.9, 0.8, 0.2079], ["Si", 1.0, 0.5, 0.2079], ["C", 0.15, 0.05, 0.1733], ["C", 0.45, 0.15, 0.1733], ["C", 0.35, 0.45, 0.1733], ["C", 0.65, 0.55, 0.1733], ["C", 0.55, 0.85, 0.1733], ["C", 0.85, 0.95, 0.1733], ["C", 0.75, 0.25, 0.1733], ["C", 0.05, 0.35, 0.1733], ["C", 0.95, 0.65, 0.1733], ["C", 0.25, 0.75, 0.1733], ["Si", 0.0, 0.0, 0.1386], ["Si", 0.3, 0.1, 0.1386], ["Si", 0.2, 0.4, 0.1386], ["Si", 0.5, 0.5, 0.1386], ["Si", 0.4, 0.8, 0.1386], ["Si", 0.7, 0.9, 0.1386], ["Si", 0.6, 0.2, 0.1386], ["Si", 0.9, 0.3, 0.1386], ["Si", 0.8, 0.6, 0.1386], ["Si", 0.1, 0.7, 0.1386], ["C", 0.25, 0.25, 0.104], ["C", 0.35, 0.95, 0.104], ["C", 0.45, 0.65, 0.104], ["C", 0.55, 0.35, 0.104], ["C", 0.65, 0.05, 0.104], ["C", 0.75, 0.75, 0.104], ["C", 0.85, 0.45, 0.104], ["C", 0.95, 0.15, 0.104], ["C", 0.05, 0.85, 0.104], ["C", 0.15, 0.55, 0.104], ["Si", 0.0975, 0.201, 0.0705], ["Si", 0.1978, 0.8995, 0.0667], ["Si", 0.3029, 0.601, 0.0672], ["Si", 0.4014, 0.2986, 0.0714], ["Si", 0.4993, 0.9979, 0.0703], ["Si", 0.5962, 0.6985, 0.0683], ["Si", 0.698, 0.4011, 0.0698], ["Si", 0.8022, 0.0995, 0.0695], ["Si", 0.9035, 0.8013, 0.068], ["Si", 0.9999, 0.5015, 0.0702], ["C", 0.1442, 0.0556, 0.0342], ["C", 0.4497, 0.1488, 0.0374], ["C", 0.3541, 0.443, 0.0365], ["C", 0.6446, 0.5475, 0.0329], ["C", 0.5466, 0.8507, 0.0343], ["C", 0.855, 0.9539, 0.0319], ["C", 0.7498, 0.2503, 0.0367], ["C", 0.0476, 0.3506, 0.0369], ["C", 0.9521, 0.6485, 0.0345], ["C", 0.2514, 0.7517, 0.0267], ["Si", 0.9954, 0.0334, 0.9954], ["Si", 0.2953, 0.1149, 0.0042], ["Si", 0.2032, 0.3896, 0.0049], ["Si", 0.5019, 0.4681, 0.999], ["Si", 0.404, 0.8301, 0.9931], ["Si", 0.7004, 0.8944, 0.0022], ["Si", 0.6032, 0.189, 0.0048], ["Si", 0.8938, 0.3159, 0.0031], ["Si", 0.7985, 0.6033, 0.0015], ["Si", 0.0996, 0.6684, 0.9955], ["O", 0.1677, 0.7061, 0.686], ["O", 0.3463, 0.988, 0.9741], ["Zr", 0.8434, 0.8273, 0.8203], ["O", 0.206, 0.2147, 0.8186], ["O", 0.9199, 0.3348, 0.894], ["Ge", 0.6199, 0.3406, 0.7194], ["Ge", 0.7342, 0.5387, 0.65], ["O", 0.9767, 0.9682, 0.5226], ["O", 0.9588, 0.1347, 0.8211], ["O", 0.9884, 0.8825, 0.7838], ["Zr", 0.4946, 0.0013, 0.9129], ["Zr", 0.5557, 0.5475, 0.8174], ["O", 0.2942, 0.4816, 0.65], ["O", 0.8468, 0.4577, 0.9776], ["Ge", 0.1596, 0.6813, 0.5606], ["Ge", 0.4087, 0.0969, 0.7062], ["O", 0.0791, 0.8294, 0.4555], ["O", 0.0113, 0.157, 0.7396], ["O", 0.8158, 0.4633, 0.5175], ["O", 0.3833, 0.2754, 0.5899], ["O", 0.3845, 0.4526, 0.4392], ["Zr", 0.3725, 0.6564, 0.6731], ["Ge", 0.4671, 0.1756, 0.5525], ["Zr", 0.894, 0.8072, 0.4999], ["O", 0.434, 0.3998, 0.8504], ["O", 0.7152, 0.2077, 0.7475], ["Ge", 0.0261, 0.7504, 0.6561], ["O", 0.0715, 0.7585, 0.6017], ["O", 0.3854, 0.8032, 0.6294], ["O", 0.9787, 0.4435, 0.8044], ["O", 0.5797, 0.5886, 0.878], ["O", 0.2497, 0.2527, 0.978], ["Zr", 0.1371, 0.0375, 0.7906], ["Ge", 0.6729, 0.4324, 0.5487], ["O", 0.3934, 0.675, 0.8186], ["O", 0.6891, 0.9737, 0.8009], ["O", 0.3701, 0.1488, 0.8926], ["O", 0.4471, 0.709, 0.731], ["O", 0.3184, 0.0593, 0.6576], ["O", 0.6935, 0.7866, 0.5147], ["O", 0.3484, 0.1269, 0.5136], ["O", 0.1648, 0.9413, 0.8531], ["O", 0.4641, 0.163, 0.8021], ["Zr", 0.148, 0.0851, 0.5268], ["O", 0.5284, 0.99, 0.7281], ["O", 0.9655, 0.2912, 0.4638], ["O", 0.1591, 0.0644, 0.4442], ["O", 0.1606, 0.5016, 0.566], ["O", 0.9209, 0.6441, 0.441], ["Zr", 0.5088, 0.837, 0.772], ["O", 0.0472, 0.9727, 0.9509], ["O", 0.8842, 0.941, 0.8754], ["O", 0.6478, 0.5547, 0.4383], ["O", 0.6764, 0.7112, 0.7967], ["O", 0.3163, 0.7532, 0.5459], ["O", 0.6598, 0.1021, 0.8961], ["Ge", 0.3129, 0.83, 0.8436], ["O", 0.4752, 0.8045, 0.9471], ["Zr", 0.8429, 0.1565, 0.877], ["O", 0.5, 0.018, 0.5802], ["O", 0.5765, 0.4407, 0.7621], ["O", 0.1555, 0.4573, 0.4674], ["O", 0.8766, 0.6465, 0.6595], ["O", 0.5582, 0.3221, 0.9769], ["O", 0.7537, 0.401, 0.6879], ["Zr", 0.9065, 0.2758, 0.7797], ["O", 0.7236, 0.2399, 0.4396], ["O", 0.0853, 0.2629, 0.5479], ["O", 0.2056, 0.009, 0.5823], ["O", 0.4735, 0.8996, 0.8593], ["O", 0.1594, 0.521, 0.9775], ["Zr", 0.4962, 0.7235, 0.512], ["O", 0.6423, 0.0419, 0.9777], ["O", 0.9554, 0.6884, 0.8611], ["O", 0.5732, 0.8584, 0.4386], ["O", 0.0334, 0.714, 0.9511], ["O", 0.0844, 0.2456, 0.6463], ["O", 0.4372, 0.5442, 0.959], ["O", 0.3642, 0.7411, 0.4606], ["Zr", 0.0201, 0.4847, 0.8655], ["O", 0.3122, 0.9042, 0.79], ["O", 0.7356, 0.2606, 0.8269], ["O", 0.2053, 0.4654, 0.8845], ["Ge", 0.3552, 0.9625, 0.6091], ["O", 0.5365, 0.5413, 0.5336], ["O", 0.9323, 0.1801, 0.9753], ["Zr", 0.0958, 0.091, 0.6836], ["Ge", 0.6371, 0.1431, 0.7962], ["O", 0.8486, 0.9387, 0.4408], ["O", 0.7504, 0.7505, 0.9779], ["Zr", 0.386, 0.566, 0.8987], ["O", 0.4509, 0.1488, 0.4368], ["O", 0.0246, 0.6611, 0.5223], ["O", 0.2546, 0.7373, 0.8904], ["O", 0.5727, 0.5998, 0.6593], ["O", 0.6192, 0.2609, 0.5394], ["O", 0.7424, 0.4587, 0.5999], ["O", 0.9944, 0.9246, 0.6677], ["Ge", 0.3602, 0.2379, 0.8443], ["Zr", 0.0168, 0.4267, 0.5128], ["O", 0.4786, 0.2596, 0.6959], ["Zr", 0.0518, 0.8399, 0.9013], ["Zr", 0.2137, 0.3568, 0.6103], ["O", 0.2496, 0.0897, 0.7323]]}, "definitions": "The barrier for holes is the channel's valence edge less the insulator's, and that for electrons is the insulator's conduction edge less the channel's. By our own rule, the glass's valence edge passes over one filled level for every 20 anions, which in oxides usually puts it 0.2 to 0.7 eV under the highest, and with nitrogen can put it further. Its conduction edge passes over up to as many empty levels that are spread over fewer than ten atoms.", "run_times": ["r²SCAN and HSE06 on the channel's crystal in our DFT code (8 atoms): 9 s on 16 vCPUs (AMD EPYC).", "melt, quench and vibrations of the glass with PET-MAD, 6 runs (105 atoms): 1,960 to 2,184 s each on 4 vCPUs (AMD EPYC).", "r²SCAN relaxation of the glass in our DFT code, 6 runs (105 atoms): 187 to 581 s each on 16 vCPUs (AMD EPYC, Intel Xeon).", "levels of the glass in our DFT code, once with HSE06 and twice with dielectric-dependent PBE0, 6 runs (105 atoms): 316 to 490 s each on 16 vCPUs (AMD EPYC).", "melt and quench of the insulator on the channel with PET-MAD, 10 runs (234 atoms): 622 to 1,656 s each on 16 vCPUs (AMD EPYC, Intel Xeon).", "r²SCAN relaxation of the stack in our DFT code, 10 runs (234 atoms): 103 to 192 s each on 16 vCPUs (AMD EPYC)."]}